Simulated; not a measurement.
{"formula": "CaMg9Au2", "space_group": "I4_1/amd", "property": "optical response and colour of a metal", "method": {"name": "r²SCAN", "program": "dft", "known_error": "In our tests on 21 metals, its reflectance near 633 nm missed the measured one by 4 percentage points in the median, but by 19 to 28 in copper, TiN and AuAl₂, and in an earlier test by 38 in VN."}, "notes": ["The spectrum is that of independent particles, without local fields or spin–orbit coupling. The free electrons' damping isn't calculated, but taken as 0.1 eV. The transitions between bands are smeared by 0.1 eV, and their lifetimes, which would smooth peaks and dips, are left out.", "A reflectance is a flat surface's at normal incidence, and the colour is that of its mirror reflection in daylight. They and ε are means over polarisations. The film is free-standing and has that mean ε, and the sunlight is AM1.5G. The sphere is far smaller than the wavelength, and a value for a range is a mean over photon energy.", "The lowest plasmon is taken as the first energy at which ε₁ rises through zero with an ε₂ under 2, or under 5 if that zero is sharp. The strongest peak of energy loss can lie far higher. Over 8 eV ε₁ often grazes zero, so the plasmon can be many eV wide, and another zero could have counted. Its energy hasn't been tested against measurement."], "values": {"unscreened_plasma_energy_of_free_electrons_eV": 3.79, "least_unscreened_plasma_energy_over_polarisations_eV": 2.95, "polarisation_of_plasmon_and_onset": "across c", "lowest_plasmon_eV": 9.89, "interband_onset_eV": null, "reflectance_percent": {"450 nm": 74, "550 nm": 75, "633 nm": 78, "650 nm": 79}, "permittivity_at_633_nm": {"ε1": -19, "ε2": 14}, "interband_ε2": {"0.5 eV": 121, "0.75 eV": 73, "1 eV": 61, "1.25 eV": 39, "1.5 eV": 28, "2 eV": 13, "3 eV": 6.1, "5 eV": 2.2}, "plasmonic_quality_−ε1/ε2_at_633_nm": 1.4, "colour_CIELAB": {"L*": 90, "a*": 1, "b*": 2, "C*": 2}, "sunlight_absorbed_by_an_opaque_piece_percent": 22, "daylight_through_a_10_nm_film_percent": 28, "width_of_hyperbolic_range_eV": 0.0, "absorption_of_a_small_sphere_in_water_um2_per_um3": {"400 to 700 nm": 15, "700 to 1350 nm": 2.5}, "mean_interband_ε2_from_800_to_2500_nm": 59}, "structure": {"origin_choice": 2, "cell": {"a": 11.881, "c": 7.577}, "sites": [["Ca", "4a", 0, 0.75, 0.125], ["Mg", "4b", 0, 0.25, 0.375], ["Mg", "32i", 0.1228, 0.0514, 0.1888], ["Au", "8d", 0, 0, 0.5]], "relaxed_in": "r²SCAN", "starting_structure": "a calculated one from the Alexandria database"}, "ground_state": {"method": "r²SCAN", "program": "dft", "energy_above_hull_meV_per_atom": 40, "magnetic_order": "none"}, "notes_on_the_results": {"notes": ["The free electrons' plasma energy is 3.79 eV (4.2 across c and 2.9 along c). The plasmon is given for light polarised across c, where the crystal conducts best. With the transitions between bands, the lowest plasmon lies at 9.89 eV, where that polarisation's ε₁ rises through zero and ε₂, with the free electrons' part, is 0.65.", "For light polarised across c, the ε₂ of the transitions between bands is already over 1 at 0.3 eV, the lowest energy that is looked at, so no onset is given. A clear window, in which it stays under 1 just above the plasmon, is looked for only where the plasmon lies under 5 eV.", "The absorption of a small sphere of it in water has no strong, clear peak between 0.5 and 5 eV, but rises to 236 μm² per μm³ by 5 eV. The sphere's plasmon needs ε₁ near −3.5 and a small ε₂.", "From 0.65 eV to 0.86 eV, ε₁ is negative for one polarisation and positive for another. But to count as hyperbolic it has to be larger in size than ε₂ in both, and no such range is 0.05 eV wide. Within that stretch it comes nearest at 0.76 eV, where ε is −65 + 68i across c and 12 + 92i along c."]}, "run_times": {"this_property": ["r²SCAN single point with independent-particle optics (24 atoms, 108 k-points, 54-point k-mesh for the optics, 302 bands, k·p interpolation between the k-points): 5.2 min on 4 vCPUs (Intel Xeon)."]}}